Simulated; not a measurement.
{"formula": "Ca2Au3Ga5", "space_group": "Cmc2_1", "property": "Bader charges", "method": {"name": "r²SCAN, with Bader's analysis of the density", "program": "our DFT code", "known_error": "In our tests on over 100 crystals, our DFT code's and VASP's mean charges of an element differed by 0.01 e in the median, and by about 0.3 e at most, in perchlorates, where our DFT code's match a calculation with all the electrons."}, "notes": ["Sites are numbered by element in the order of the structure's list, and are given only where an element's atoms differ by 0.05 e or more.", "A Bader charge is not an oxidation state: in a salt it's usually smaller, and in an alloy it also counts how the atoms share the space.", "Our own script averages the atoms' charges, and gives any maximum of the density on a bond between two like atoms of a non-metal or metalloid to those atoms.", "Electrons between the atoms, as in an electride, count as an atom's unless the density has a maximum there.", "The values leave out spin–orbit coupling."], "values": {"mean_charges_e": {"Ca": 1.4, "Au": -1.25, "Ga": 0.19}, "charges_of_unlike_sites_e": {"Au1": -1.23, "Au2": -1.23, "Au3": -1.3, "Ga1": 0.1, "Ga2": 0.12, "Ga3": 0.29, "Ga4": 0.36, "Ga5": 0.11}, "mean_basin_volumes_Å3": {"Ca": 13.3, "Au": 26.3, "Ga": 17.5}}, "structure": {"cell": {"a": 4.453, "b": 25.118, "c": 6.909}, "sites": [["Ca", "4a", 0, 0.0145, 0], ["Ca", "4a", 0, 0.3245, 0.0194], ["Au", "4a", 0, 0.1064, 0.7255], ["Au", "4a", 0, 0.2764, 0.5271], ["Au", "4a", 0, 0.4464, 0.79], ["Ga", "4a", 0, 0.1057, 0.325], ["Ga", "4a", 0, 0.2068, 0.2263], ["Ga", "4a", 0, 0.2066, 0.8231], ["Ga", "4a", 0, 0.3805, 0.4846], ["Ga", "4a", 0, 0.4494, 0.1833]], "relaxed_in": "r²SCAN", "starting_structure": "a calculated one from the Alexandria database"}, "ground_state": {"method": "r²SCAN", "program": "our DFT code", "energy_above_hull_meV_per_atom": 19, "magnetic_order": "none"}, "notes_on_the_results": {"notes": ["The remaining notes are on the crystal's structure and ground state.", "The crystal lies 19 meV per atom above another structure of this formula, one from Alexandria in space group Ibam."]}, "run_times": {"this_property": ["Our DFT code, r²SCAN single point with Bader charges (20 atoms, 288 k-points): 53 s on 16 vCPUs (Intel Xeon)."]}}